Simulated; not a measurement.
{"formula": "La2Ru3Al", "space_group": "P6_3/mmc", "property": "orbital make-up of the electronic states", "method": {"name": "r²SCAN, with Löwdin's projections of the states", "program": "our DFT code", "known_error": "In our tests on 61 crystals, our DFT code and VASP agreed within 0.05 eV on a centre and 1 point on a share nine times in ten, but another choice of orbitals often changes a share by 10 to 60% of itself, and typically moves a centre by 0.1 eV, or by 0.3 for an early metal's d and 0.7 for a metal's p."}, "notes": ["Our DFT code projects the states on free atoms' orbitals, made orthogonal by Löwdin's method, and our own script averages over energy, so counts and shares are approximate.", "A shell's centre is the mean energy of the middle 80% of its filled states, over all its element's atoms, and its marks are the means around their 10% and 90% points. Its count includes its share of the bonds, so a formally empty shell has one too.", "Energies are from the Fermi level, and states are counted down to −12 eV, or −17 for La 5d and Al 3p. A shell may have gaps between its marks, so its centre is a mean and needn't be a level. Weight in a distant band can pull a mark far out, and the centre too.", "Densities of states are of both spins, and are converged to about 5%, except beside narrow peaks and in dips. Those at the Fermi level are averaged over about 0.1 eV, so beside a steep edge they take in its tail.", "The rest of the states lies in shells that aren't named, such as most elements' outer s, or in no orbital, as between the atoms. Most metals' empty p shells aren't projected on, so their neighbours' counts and shares take in part of that weight.", "The d shell of La is wide enough to take in part of the neighbours' states, so its weight in the filled states and at the Fermi level can be too high.", "The f shell of La is empty in the free atom, so its count is mixed in from other states, and its weight in the filled states and at the Fermi level depends much on the projection.", "The remaining notes are on the crystal's structure and ground state.", "r²SCAN can give a metal moments that are too large, or that the real one lacks, and can choose the wrong order."], "caution": "The crystal's structure or ground state is in some doubt; see the notes after the results.", "values": {"filled_shells": {"La 5d": {"electrons_per_atom": 2.4, "centre_eV": -2.25, "lower_mark_eV": -5.0, "upper_mark_eV": -0.4}, "La 4f": {"electrons_per_atom": 0.2, "centre_eV": -1.62, "lower_mark_eV": -3.3, "upper_mark_eV": -0.3}, "Ru 4d": {"electrons_per_atom": 7.3, "centre_eV": -2.1, "lower_mark_eV": -3.7, "upper_mark_eV": -0.6}, "Al 3p": {"electrons_per_atom": 1.9, "centre_eV": -2.87, "lower_mark_eV": -5.8, "upper_mark_eV": -0.7}}, "states_at_the_fermi_level_per_eV_per_atom": 0.73, "mean_states_per_eV_per_atom_in_ranges_from_the_fermi_level": {"−1.5 to 0 eV": 1.07, "−0.3 to 0 eV": 0.78, "0 to 0.3 eV": 0.72, "0 to 1.5 eV": 0.81}, "shares_at_the_fermi_level_percent": {"Ru 4d": 52, "La 5d": 24, "Al 3p": 9, "La 4f": 3, "the rest": 12}, "states_at_the_fermi_level_per_eV_per_atom_of_its_element": {"La 5d": 0.53, "La 4f": 0.076, "Ru 4d": 0.75, "Al 3p": 0.38}}, "structure": {"cell": {"a": 5.557, "c": 8.646}, "sites": [["La", "4f", "1/3", "2/3", 0.0703], ["Ru", "6h", 0.8326, 0.6652, 0.25], ["Al", "2a", 0, 0, 0]], "relaxed_in": "r²SCAN", "starting_structure": "a calculated one from the Open Quantum Materials Database"}, "ground_state": {"method": "r²SCAN", "program": "our DFT code", "energy_above_hull_meV_per_atom": 93, "magnetic_order": "ferromagnetic", "kind_of_order_is_decided_in_this_method": false}, "notes_on_the_results": {"notes": ["Within 1.5 eV of the Fermi level the density of states, per eV and atom and averaged over about 0.1 eV, is highest (1.35) at the lower end of that range. Within 1.5 eV of the Fermi level it is lowest (0.62) at +1.25 eV.", "The remaining notes are on the crystal's structure and ground state.", "The magnetic order is undecided, since the lowest states are too close to rank with confidence.", "The ground state leaves out spin–orbit coupling, which is strong on Ru, and can change or remove the moments, and with them the order and any gap."]}, "run_times": {"this_property": ["Our DFT code, r²SCAN single point with density of states (12 atoms, 256 k-points, 1,568-point k-mesh for the density of states, spin-polarised): 36 s on 16 vCPUs (AMD EPYC)."]}}